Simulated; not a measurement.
{"formula": "Si", "space_group": "P222_1", "property": "electric field gradients and quadrupole couplings", "method": {"name": "r²SCAN", "program": "dft", "known_error": "In our tests on 74 crystals, 83 quadrupole couplings of various elements lay typically 10% from the measured ones, and within 25% four times in five, though small ones can be far off."}, "notes": ["The gradients are for atoms at rest. Vzz is the tensor's principal value of largest size. A site's number counts its element's sites in the structure's order."], "caution": "Some of these results are doubtful; see the notes after them.", "structure": {"cell": {"a": 5.422, "b": 12.954, "c": 5.316}, "sites": [["Si", "2a", 0.2366, 0, 0], ["Si", "2c", 0, 0.312, 0.25], ["Si", "2c", 0, 0.8871, 0.25], ["Si", "2d", 0.5, 0.0986, 0.25], ["Si", "2d", 0.5, 0.6746, 0.25], ["Si", "4e", 0.1555, 0.4152, 0.9187], ["Si", "4e", 0.2687, 0.2118, 0.4929]], "relaxed_in": "r²SCAN", "starting_structure": "a calculated one from the Open Quantum Materials Database"}, "values": {"sites": {"Si1": {"Vzz_1e21_V_per_m2": 0.078, "asymmetry": 0.88, "Vzz_axis": "at 88° to its shortest bond (to Si)"}, "Si2": {"Vzz_1e21_V_per_m2": 0.95, "asymmetry": 0.83, "Vzz_axis": "at 77° to its shortest bond (to Si)"}, "Si3": {"Vzz_1e21_V_per_m2": -0.24, "asymmetry": 0.24, "Vzz_axis": "at 86° to its shortest bond (to Si)"}, "Si4": {"Vzz_1e21_V_per_m2": 0.189, "asymmetry": 0.62, "Vzz_axis": "at 39° to its shortest bond (to Si)"}, "Si5": {"Vzz_1e21_V_per_m2": -0.96, "asymmetry": 0.4, "Vzz_axis": "at 47° to its shortest bond (to Si)"}, "Si6": {"Vzz_1e21_V_per_m2": 1.38, "asymmetry": 0.14, "Vzz_axis": "towards a neighbouring Si"}, "Si7": {"Vzz_1e21_V_per_m2": -0.96, "asymmetry": 0.63, "Vzz_axis": "towards a neighbouring Si"}}}, "ground_state": {"method": "r²SCAN", "program": "dft", "energy_above_hull_meV_per_atom": 60, "magnetic_order": "none"}, "notes_on_the_results": {"notes": ["By Löwdin's projections, Si5's p orbital along the axis of Vzz holds 0.93 electrons, and the two across it 0.93 each on average; Si6's p orbital along the axis of Vzz holds 0.91 electrons, and the two across it 0.93 each on average; Si7's p orbital along the axis of Vzz holds 0.93 electrons, and the two across it 0.93 each on average. These counts move charge from anions to cations, so they compare only between sites with like neighbours, and to about 0.03 electron. In our tests an imbalance of under 0.2 electron followed the gradient poorly.", "Where the asymmetry is near 1, Vzz's sign and axis say little.", "The remaining notes are on the crystal's structure and ground state.", "The crystal lies 60 meV per atom above another structure of this formula, a measured one (COD 4104917) in space group Fd-3m.", "At its size, the gap in r²SCAN is typically 20 to 40% too narrow, by our tests, and can be under half the real one."]}, "run_times": {"this_property": ["r²SCAN single point with electric field gradients (18 atoms, 100 k-points): 20 s on 4 vCPUs (Intel Xeon).", "r²SCAN single point (18 atoms, 100 k-points): 30 s on 4 vCPUs (Intel Xeon).", "Together these used 3.3 vCPU-minutes."]}}